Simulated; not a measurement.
{"formula": "C26H20N4O18Tb2", "space_group": "P-1", "property": "band gap under pressure", "method": {"name": "r²SCAN+rVV10, from cells of slightly less and more volume with the shape and atoms relaxed, at 0 K", "program": "our DFT code", "known_error": "In our tests of r²SCAN on nine mostly stiff crystals without moments, the gap's dE/d ln V was on average 1.0 eV from the measured one and its dE/dP 7 meV per GPa, though a soft crystal's error per GPa can be many times that; none of those tests used our PAW files with 4f in the core."}, "notes": ["With 4f held in the core, the band edges are those of the other electrons, and the real crystal may have a 4f level between them.", "The remaining notes are on the crystal's structure and ground state.", "Tb is calculated as trivalent, with its 4f electrons held in the core, so their moment and levels are left out. Its PAW file is pslibrary's, regenerated with an added f projector that was set by agreement with VASP.", "Tb's filled 4f level can really lie above the anions' bands, and narrow the gap greatly.", "The gap in r²SCAN+rVV10 is usually too narrow, unless a real 4f level lies inside it."], "caution": "Some of these results are doubtful; see the notes after them.", "structure": {"cell": {"a": 8.231, "b": 9.695, "c": 9.79, "alpha": 101.66, "beta": 108.87, "gamma": 101.38}, "sites": [["N", "2i", 0.1344, 0.3326, 0.0051], ["N", "2i", 0.2678, 0.0587, 0.3441], ["H", "2i", 0.0557, 0.1208, 0.0129], ["H", "2i", 0.1467, 0.0188, 0.4917], ["H", "2i", 0.2064, 0.5398, 0.9819], ["H", "2i", 0.2173, 0.6457, 0.2163], ["H", "2i", 0.2541, 0.5975, 0.6902], ["H", "2i", 0.279, 0.7645, 0.774], ["H", "2i", 0.3498, 0.8216, 0.0944], ["H", "2i", 0.3773, 0.4653, 0.8216], ["H", "2i", 0.3788, 0.2035, 0.752], ["H", "2i", 0.3832, 0.0885, 0.1908], ["Tb", "2i", 0.0967, 0.3487, 0.3299], ["C", "2i", 0.0804, 0.7167, 0.429], ["C", "2i", 0.1324, 0.1901, 0.9685], ["C", "2i", 0.1726, 0.818, 0.3621], ["C", "2i", 0.191, 0.9671, 0.4073], ["C", "2i", 0.2075, 0.9805, 0.8344], ["C", "2i", 0.2204, 0.1413, 0.8783], ["C", "2i", 0.2207, 0.4306, 0.9532], ["C", "2i", 0.233, 0.7625, 0.2511], ["C", "2i", 0.311, 0.3859, 0.8637], ["C", "2i", 0.3125, 0.2407, 0.8254], ["C", "2i", 0.306, 0.8585, 0.1848], ["C", "2i", 0.3232, 0.0062, 0.2332], ["C", "2i", 0.4879, 0.5059, 0.576], ["O", "2i", 0.01, 0.7704, 0.5151], ["O", "2i", 0.0452, 0.3749, 0.0873], ["O", "2i", 0.0652, 0.8931, 0.8256], ["O", "2i", 0.0778, 0.5842, 0.3932], ["O", "2i", 0.2146, 0.6603, 0.7567], ["O", "2i", 0.2911, 0.2, 0.3898], ["O", "2i", 0.329, 0.4755, 0.5696], ["O", "2i", 0.3351, 0.9455, 0.8093], ["O", "2i", 0.3737, 0.4555, 0.3076]], "relaxed_in": "r²SCAN+rVV10", "starting_structure": "a measured one from the Crystallography Open Database"}, "values": {"gap_slope_with_pressure_meV_per_GPa": -4.0, "gap_slope_with_log_volume_eV": 0.09, "least_direct_gap_slope_with_log_volume_eV": 0.11, "hydrostatic_bulk_modulus_GPa": 21.7}, "ground_state": {"method": "r²SCAN+rVV10", "program": "our DFT code", "energy_above_hull_meV_per_atom": 280, "band_gap_eV": 3.44, "magnetic_order_without_4f_moments": "none"}, "notes_on_the_results": {"notes": ["With 2% less and more volume (steps of 0.02 in ln V), and the shape and atoms relaxed, the pressure changes by +0.46 and −0.41 GPa, which is a bulk modulus of 21.7 GPa. Each 1% of volume changes a by 0.17%, b by 0.14% and c by 0.49%, and the angles too.", "The r²SCAN+rVV10 gap changes by −5 meV when squeezed and by −2 meV when stretched, so dE/d ln V is 0.09 eV and dE/dP is −4.0 meV per GPa. The two sides differ, so that slope is rough.", "The least direct gap changes by −5 meV when squeezed and by 0 meV when stretched, so its dE/d ln V is 0.11 eV and its dE/dP is −5.0 meV per GPa. The two sides differ, so that slope is rough.", "A slope of under 1 eV in the volume is within the method's error, so even its sign is unsure."]}, "run_times": {"this_property": ["Our DFT code, r²SCAN+rVV10 relaxation in a fixed cell, 11 runs (70 atoms, 72 k-points): from 62 s (3 steps) to 4.3 min (8 steps) on 16 vCPUs, summing to 24 min.", "Our DFT code, r²SCAN+rVV10 single point with band energies, 3 runs (70 atoms, 18 k-points): from 31 s to 45 s (both of those: bands at 68 k-points) on 16 vCPUs, summing to 1.8 min.", "Together these used 6.8 vCPU-hours."]}}